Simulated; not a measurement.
{"formula": "YInO3", "space_group": "P6_3cm", "property": "Raman spectrum", "method": {"name": "harmonic modes at Γ, from force constants, Born charges and Raman tensors by perturbation theory in r²SCAN, with Placzek's formula for a powder's areas at 532 nm and 300 K, off resonance", "program": "The DFT code, with our own scripts for the modes, their symmetries and their areas", "known_error": "In our tests on 40 insulators, half of 110 measured Raman lines were met within 1.4%, and nine in ten within 7%; the line of largest area was the one that is measured strongest in 8 of 10 crystals (whose spectra we took from memory), and no efficiency was set against a measured one."}, "notes": ["Strongest means of largest area. Widths aren't calculated, and a narrow line may stand taller.", "Only a few kinds of bond are examined in naming a mode's motion, so it may also stretch others.", "The remaining notes are on the crystal's structure and ground state.", "The gap in r²SCAN is typically 20 to 30% too narrow, by our tests."], "caution": "Some of these results are doubtful; see the notes after them.", "values": {"lines_allowed_by_symmetry": 38, "strongest_line_cm-1": 605, "strongest_line_percent_of_area": 40, "strongest_line_efficiency_1e-9_per_cm_per_sr": 150, "total_efficiency_1e-9_per_cm_per_sr": 380, "lines": [{"frequency_cm-1": 76, "symmetry": "E2", "area_percent_of_strongest": 13, "kinetic_energy_and_motion": "In 64%, Y 24%"}, {"frequency_cm-1": 88, "symmetry": "E2", "area_percent_of_strongest": 5, "kinetic_energy_and_motion": "Y 57%, In 28%"}, {"frequency_cm-1": 110, "symmetry": "E1", "area_percent_of_strongest": "<1", "kinetic_energy_and_motion": "In 47%, Y 45%"}, {"frequency_cm-1": 144, "symmetry": "E2", "area_percent_of_strongest": "<1", "kinetic_energy_and_motion": "In 84%"}, {"frequency_cm-1": 145, "symmetry": "E1", "area_percent_of_strongest": "<1", "kinetic_energy_and_motion": "In 89%"}, {"frequency_cm-1": 152, "symmetry": "E2", "area_percent_of_strongest": "<1", "kinetic_energy_and_motion": "In 74%, Y 17%"}, {"frequency_cm-1": 153, "symmetry": "E1", "area_percent_of_strongest": "<1", "kinetic_energy_and_motion": "In 69%, Y 23%"}, {"frequency_cm-1": 157, "symmetry": "A1", "area_percent_of_strongest": 8, "kinetic_energy_and_motion": "Y 95%"}, {"frequency_cm-1": 207, "symmetry": "A1", "area_percent_of_strongest": "<1", "kinetic_energy_and_motion": "In 95%"}, {"frequency_cm-1": 214, "symmetry": "E1", "area_percent_of_strongest": 1, "kinetic_energy_and_motion": "Y 96%"}, {"frequency_cm-1": 214, "symmetry": "A1", "area_percent_of_strongest": 16, "kinetic_energy_and_motion": "O 70%, Y 25%"}, {"frequency_cm-1": 217, "symmetry": "E2", "area_percent_of_strongest": "<1", "kinetic_energy_and_motion": "Y 94%"}, {"frequency_cm-1": 233, "symmetry": "E2", "area_percent_of_strongest": "<1", "kinetic_energy_and_motion": "Y 78%, In 18%"}, {"frequency_cm-1": 238, "symmetry": "E1", "area_percent_of_strongest": "<1", "kinetic_energy_and_motion": "Y 80%, In 17%"}, {"frequency_cm-1": 248, "symmetry": "A1", "area_percent_of_strongest": 7, "kinetic_energy_and_motion": "O 56%, Y 33%"}, {"frequency_cm-1": 286, "symmetry": "E2", "area_percent_of_strongest": "<1", "kinetic_energy_and_motion": "O 83%, Y 16%"}, {"frequency_cm-1": 286, "symmetry": "E1", "area_percent_of_strongest": 7, "kinetic_energy_and_motion": "O 81%, Y 16%"}, {"frequency_cm-1": 318, "symmetry": "E1", "area_percent_of_strongest": 15, "kinetic_energy_and_motion": "O 95%"}, {"frequency_cm-1": 326, "symmetry": "E2", "area_percent_of_strongest": "<1", "kinetic_energy_and_motion": "O 95%"}, {"frequency_cm-1": 329, "symmetry": "A1", "area_percent_of_strongest": 2, "kinetic_energy_and_motion": "O 58%, In 36%"}, {"frequency_cm-1": 355, "symmetry": "E2", "area_percent_of_strongest": 3, "kinetic_energy_and_motion": "O 95%"}, {"frequency_cm-1": 361, "symmetry": "E1", "area_percent_of_strongest": 17, "kinetic_energy_and_motion": "O 98%"}, {"frequency_cm-1": 375, "symmetry": "E2", "area_percent_of_strongest": 9, "kinetic_energy_and_motion": "O 97%"}, {"frequency_cm-1": 375, "symmetry": "E1", "area_percent_of_strongest": 30, "kinetic_energy_and_motion": "O 98%"}, {"frequency_cm-1": 379, "symmetry": "A1", "area_percent_of_strongest": 5, "kinetic_energy_and_motion": "O 98%"}, {"frequency_cm-1": 422, "symmetry": "E2", "area_percent_of_strongest": "<1", "kinetic_energy_and_motion": "O 98%; stretches In–O"}, {"frequency_cm-1": 425, "symmetry": "E1", "area_percent_of_strongest": 5, "kinetic_energy_and_motion": "O 98%; stretches In–O"}, {"frequency_cm-1": 445, "symmetry": "A1", "area_percent_of_strongest": "<1", "kinetic_energy_and_motion": "O 97%"}, {"frequency_cm-1": 483, "symmetry": "E1", "area_percent_of_strongest": "<1", "kinetic_energy_and_motion": "O 92%; stretches In–O"}, {"frequency_cm-1": 487, "symmetry": "E2", "area_percent_of_strongest": "<1", "kinetic_energy_and_motion": "O 93%; stretches In–O"}, {"frequency_cm-1": 518, "symmetry": "E2", "area_percent_of_strongest": "<1", "kinetic_energy_and_motion": "O 95%; stretches In–O"}, {"frequency_cm-1": 520, "symmetry": "E1", "area_percent_of_strongest": 1, "kinetic_energy_and_motion": "O 96%; stretches In–O"}, {"frequency_cm-1": 547, "symmetry": "A1", "area_percent_of_strongest": "<1", "kinetic_energy_and_motion": "O 95%; stretches In–O"}, {"frequency_cm-1": 550, "symmetry": "E1", "area_percent_of_strongest": "<1", "kinetic_energy_and_motion": "O 93%; stretches In–O"}, {"frequency_cm-1": 551, "symmetry": "E2", "area_percent_of_strongest": "<1", "kinetic_energy_and_motion": "O 93%; stretches In–O"}, {"frequency_cm-1": 597, "symmetry": "E2", "area_percent_of_strongest": "<1", "kinetic_energy_and_motion": "O 100%; stretches In–O"}, {"frequency_cm-1": 598, "symmetry": "E1", "area_percent_of_strongest": "<1", "kinetic_energy_and_motion": "O 100%; stretches In–O"}, {"frequency_cm-1": 605, "symmetry": "A1", "area_percent_of_strongest": 100, "kinetic_energy_and_motion": "O 100%; stretches In–O"}], "optical_modes_by_where_symmetry_allows_them": {"Raman": "15E2", "Raman and infrared": "9A1 + 14E1", "neither Raman nor infrared": "5A2 + 5B1 + 10B2"}, "mean_electronic_permittivity": 4.05}, "structure": {"cell": {"a": 6.288, "c": 12.27}, "sites": [["Y", "2a", 0, 0, 0], ["Y", "4b", "1/3", "2/3", 0.0356], ["In", "6c", 0.3334, 0, 0.2702], ["O", "2a", 0, 0, 0.3022], ["O", "4b", "1/3", "2/3", 0.2422], ["O", "6c", 0.3059, 0, 0.0991], ["O", "6c", 0.3622, 0, 0.4397]], "relaxed_in": "r²SCAN", "starting_structure": "a measured one from the Crystallography Open Database"}, "ground_state": {"method": "r²SCAN", "program": "dft", "energy_above_hull_meV_per_atom": 4, "magnetic_order": "none"}, "notes_on_the_results": {"notes": ["In the vibration at 605 cm⁻¹, with the largest move of an atom taken as 0.1 Å, the first-order changes of length include 0.00 to +0.10 Å for In–O (2.09 to 2.13 Å long, and changing most at 2.09) and −0.05 to −0.01 Å for Y–O (2.28 to 2.53 Å long, and changing most at 2.28).", "With a least direct gap of only 2.86 eV in r²SCAN, the Raman strengths are rough, and in our test a gap of 1.2 eV gave ZnO the wrong strongest line. They grow fast as a gap narrows, so any error in the gap shows in them, and a laser of 2.33 eV that is near the real gap, or above it, gives other strengths, by resonance.", "Polar modes are given at their transverse frequencies, with only the Raman area that is scattered within about 15 cm⁻¹ of those. Their longitudinal and oblique waves scatter at other frequencies, up to 650 cm⁻¹, and are left out of the lines, the total and the shares.", "A separate calculation of its harmonic spectrum, by frozen waves, found no imaginary mode at its own wavevectors.", "The remaining notes are on the crystal's structure and ground state.", "Learned potentials relaxed some other structures of this formula and put them higher, and DFT didn't calculate them, so one may still be lower."]}, "run_times": {"this_property": ["r²SCAN DFPT Γ-point phonons, permittivity and Born charges with their ground state (30 atoms, 75 k-points, further k-points of its own for the field's response): 14 min on 4 vCPUs (Intel Xeon Platinum 8375C).", "r²SCAN DFPT Raman tensors and χ⁽²⁾ with their ground state (30 atoms, 32 k-points, further k-points of its own for the field's response): 2.3 min on 16 vCPUs (AMD EPYC).", "Together these used 91 vCPU-minutes."]}}